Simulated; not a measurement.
{"step": "cyclo[CCCH2CHCHCHCH2CH]* → cyclo[CCCH2CHCHCCH2CH]* + H*", "face": "Rh(111)", "about": "Part of a network of reactions for the thermal atomic layer deposition of Rh on itself. The slab was cut from the crystal at rev-vdW-DF2's lattice (a = 3.811 Å), and is 6.6 Å thick, with its lowest 50% of atoms held. In rev-vdW-DF2's tests of this slab with Cl, CO and an adatom, a finer k-mesh than the energies' moved an energy of adsorption by up to 0.01 eV (0.6%), a wider cell (where the site was the same) by 0.04 eV (2.1%), and more held layers by 0.06 eV (3.0%), where the percentages are of those energies' mean size. The clean slab has no moment in rev-vdW-DF2, but r²SCAN+rVV10 has a magnetic state that is 3 meV an atom lower, which isn't used.", "method": "Plane-wave PAW DFT in our DFT code. rev-vdW-DF2 made the structures and vibrations, from starts that learned potentials proposed, and r²SCAN+rVV10, optB88-vdW and RPBE are single points on those structures. optB88-vdW is close kin to rev-vdW-DF2, so their agreement shows little, and RPBE has no dispersion, so it binds large fragments too weakly. A star marks what is adsorbed. Each fragment is alone in its cell on a clean face, where a film that grows is crowded and rough. Energies are electronic, with no zero-point energy unless they say so. The slab is Rh64, with its lowest 32 atoms held, in a cell of 1.01 nm² by 22.5 Å, with a dipole correction. Its k-mesh is 2×2 shifted for structures and 3×3 shifted for energies, which are extrapolated from a Gaussian smearing of 0.2 eV. Each energy had a search for lower electronic states. rev-vdW-DF2's also tested for a magnet, and the other methods have spin only where it found one. Wavenumbers are with the slab held still, so by the reduced mass the stretch of a bond to one of its atoms is too low, by up to about half where that atom is much the lighter. Reactants and products are each at their lowest found, and apart, from runs that aren't among those timed here. Atoms count as bonded within 1.22 times the sum of their covalent radii plus 0.1 Å, and hollows of different stacking aren't told apart.", "search": "The learned potential PET-MAD began 18 scans and 40 guesses with the bonds half made, and refined the lowest, which it also tried at 24 other places. Another learned potential climbed from 32 copies of the lowest tops. DFT tried 1 of the lowest paths, and a lower one may exist. Moves between sites and conformers are taken to be faster than the step. One calculator jumped between all these structures, which is the likely cause of any warning on its trajectory's energy.", "known_errors": ["Against 15 barriers of small molecules on Ru, Rh, Ir and NiAl, derived from measurements (three are those of functionals that match molecular beams, one of them RPBE), the mean absolute error was 0.41 eV (46% of the mean size) in rev-vdW-DF2, 0.50 (55%) in r²SCAN+rVV10, 0.35 (39%) in optB88-vdW and 0.16 (18%) in RPBE. On average rev-vdW-DF2 put the 7 from the gas 0.56 eV (77%) too low, the 5 splittings on the surface 0.29 eV (31%) too low and the 3 recombinations 0.28 eV (22%) too high. In rev-vdW-DF2, 29 differences between them of over 0.2 eV (0.87 on average) were 58% off, and 86% had the right sign. So rev-vdW-DF2 missed our pass mark (0.2 eV and 25%, with differences under 50% off and 85% right in sign). RPBE met it. Trends between faces are barely tested. No measured case had a halogen, a precursor or a large ligand, or was on Mo or a silicide.", "A random 162 steps were searched again on PET-MAD alone, about three times as hard and from another seed. In rev-vdW-DF2 its top was over 0.1 eV lower (about 14% of a typical barrier) in 24, and that much higher in 11. Only 10 of the lower ones were converged saddles that lead to the products, and those were at most 0.5 eV lower.", "As a test of the program alone, VASP made r²SCAN+rVV10 single points on the same structures for 1099 steps of smaller fragments without spin. Its barriers differed from our DFT code's by a mean 0.004 eV (0.6% of their mean size), and by at most 0.03."], "outcome": "The top is a saddle that was converged on DFT's forces, with a negative curvature along its mode. DFT relaxations from its two sides gave the structures before and after it. Those could stop at 0.05 eV/Å, so either may be a shelf and no true minimum.", "top_above_the_reactants_eV": {"rev-vdW-DF2": 0.58, "r²SCAN+rVV10": 0.59, "optB88-vdW": 0.73, "RPBE": 0.79, "range": "0.21 eV, 31% of their mean size (0.15 eV without RPBE)"}, "reaction_energy_eV": {"rev-vdW-DF2": -0.08, "r²SCAN+rVV10": -0.11, "optB88-vdW": 0.08, "RPBE": 0.13, "range": "0.24 eV, of values near zero (0.19 eV without RPBE)", "signs": "differ"}, "rates": {"about": "By transition-state theory, at kT/h over the highest in free energy of the top and the two sides, with no tunnelling, diffusion or count of equivalent paths. Where two fragments meet, a constant is per site, and is to be multiplied by both coverages. The adsorbate's atoms vibrate harmonically on a rigid slab, with imaginary modes and those under 50 cm⁻¹ raised to that, which understates the entropy of what is loosely bound.", "°C": [200, 300, 400], "forward": {"rev-vdW-DF2_zero_point_change_to_the_top_eV": -0.17, "rev-vdW-DF2_prefactor_over_the_top_at_300_°C_per_s": "4.1e+12", "log10_rate_constant_per_s": {"rev-vdW-DF2": [8.2, 9.0, 9.6], "r²SCAN+rVV10": [8.0, 8.9, 9.5], "optB88-vdW": [6.6, 7.7, 8.5], "RPBE": [6.0, 7.2, 8.1], "range": [2.2, 1.8, 1.5], "range_without_RPBE": [1.6, 1.3, 1.1]}}, "backward": {"rev-vdW-DF2_zero_point_change_to_the_top_eV": 0.01, "rev-vdW-DF2_prefactor_over_the_top_at_300_°C_per_s": "9.9e+12", "log10_rate_constant_per_s": {"rev-vdW-DF2": [5.9, 7.2, 8.1], "r²SCAN+rVV10": [5.4, 6.8, 7.7], "optB88-vdW": [5.9, 7.2, 8.1], "RPBE": [5.9, 7.2, 8.1], "range": [0.5, 0.4, 0.4], "range_without_RPBE": [0.5, 0.4, 0.4]}}}, "in_rev-vdW-DF2": {"apart": {"cyclo[CCCH2CHCHCHCH2CH]*": "C to 2 Rh (×2); C to 1 Rh (×4)", "cyclo[CCCH2CHCHCCH2CH]*": "C to 2 Rh (×3); C to 1 Rh (×3)", "H*": "H to 3 Rh"}, "along_the_path": {"before": {"eV_against_the_top_on_the_structures_mesh": -0.46, "parting_C10–H11_Å": 1.1, "bonded": "C to 2 Rh (×2); C to 1 Rh (×4)"}, "top": {"eV_against_the_top_on_the_structures_mesh": 0.0, "parting_C10–H11_Å": 1.52, "bonded": "C to 2 Rh (×3); C to 1 Rh (×3); H to 1 Rh"}, "after": {"eV_against_the_top_on_the_structures_mesh": -0.66, "parting_C10–H11_Å": 2.85, "bonded": "C to 2 Rh (×3); C to 1 Rh (×3); H to 3 Rh"}}, "at_the_top": {"bonds_to_the_slab_Å": {"C1–Rh(s)": [1.97, 2.2], "C2–Rh(s)": [2.02, 2.15], "C6–Rh(s)": [2.18], "C8–Rh(s)": [2.12], "C10–Rh(s)": [2.09, 2.17], "H11–Rh(s)": [1.63], "C15–Rh(s)": [2.16]}, "own_bonds_Å": {"C1–C2": 1.41, "C2–C3": 1.51, "C3–C6": 1.53, "C6–C8": 1.49, "C8–C10": 1.49, "C10–C12": 1.54, "C1–C15": 1.46, "C12–C15": 1.52}, "bader_charge_e": -0.5, "bader_charges_e": {"C1": -0.2, "C2": -0.18, "C3": 0.06, "C6": -0.08, "C8": -0.09, "C10": -0.18, "C12": 0.05, "C15": -0.06}, "work_function_eV": {"clean": 5.43, "with_it": 4.38}, "d_band_centre_of_the_bonded_atoms_when_clean_eV": -1.77, "largest_move_of_a_slab_atom_Å": 0.2, "wavenumbers_cm-1": "793i 169 174 202 273 309 338 369 390 401 425 468 503 572 585 636 668 714 731 805 825 856 864 910 934 950 979 1012 1054 1085 1129 1147 1186 1201 1258 1265 1296 1363 1397 1425 1833 2874 2891 2918 2971 2975 2985 2998", "structure_Å": "C1 0.00 0.00 1.59; C2 1.40 0.00 1.67; C3 2.33 -0.58 2.71; H4 1.82 -0.72 3.68; H5 3.16 0.12 2.89; C6 2.90 -1.91 2.19; H7 3.81 -2.22 2.71; C8 1.94 -3.03 1.99; H9 2.18 -3.96 2.54; C10 0.50 -2.74 1.73; H11 -0.07 -4.15 1.65; C12 -0.46 -2.12 2.75; H13 0.07 -1.89 3.70; H14 -1.26 -2.83 3.00; C15 -1.05 -0.86 2.14; H16 -1.85 -0.36 2.70; Rh(s) 0.87 -1.36 0.10; Rh(s) -0.49 1.08 0.03; Rh(s) 2.23 0.99 0.11; Rh(s) 3.62 -1.41 0.19; Rh(s) 2.30 -3.70 0.02; Rh(s) -0.42 -3.71 0.12; Rh(s) -1.85 -1.30 0.18"}}, "run_times": ["a search for a fragment's poses with the learned potential PET-MAD (80 atoms): 492 s on 16 vCPUs (AMD EPYC).", "a search for a step's saddles with the learned potential PET-MAD (80 atoms): 438 s on 16 vCPUs (AMD EPYC).", "rev-vdW-DF2 search for a saddle and its ends in our DFT code, with the learned potential PET-MAD choosing the steps (80 atoms): 597 s on 16 vCPUs (AMD EPYC).", "rev-vdW-DF2 relaxation of a slab in our DFT code (64 atoms): 27 s on 16 vCPUs (AMD EPYC).", "rev-vdW-DF2 single point on a slab in our DFT code, with a search for lower electronic states, 3 runs (64 to 80 atoms): 21 to 319 s each on 16 vCPUs (AMD EPYC).", "r²SCAN+rVV10 single point on a slab in our DFT code, with a search for lower electronic states, 2 runs (64 to 80 atoms): 103 to 189 s each on 16 vCPUs (AMD EPYC).", "optB88-vdW single point on a slab in our DFT code, with a search for lower electronic states, 2 runs (64 to 80 atoms): 43 to 70 s each on 16 vCPUs (AMD EPYC).", "RPBE single point on a slab in our DFT code, with a search for lower electronic states, 2 runs (64 to 80 atoms): 26 to 56 s each on 16 vCPUs (AMD EPYC).", "searches for saddles and their ends with a learned potential, and not DFT (80 atoms): 17 s on one shared H100.", "rev-vdW-DF2 force constants of an adsorbate by finite differences in our DFT code, 3 runs (80 atoms): 503 to 782 s each on 16 vCPUs (AMD EPYC)."]}